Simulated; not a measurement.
{"formula": "CrAsO4", "space_group": "Cmmm", "property": "effective masses", "method": {"name": "r²SCAN+U without spin–orbit coupling or phonons, as the bare bands' conductivity masses, averaged over each edge's carriers at 300 K", "program": "The DFT code and BoltzTraP2 26.3.1", "known_error": "We have no test on magnets, whose masses depend strongly on the functional and the U."}, "notes": ["A carrier's mass is the harmonic mean over directions.", "The distance to the next band is the least at one k-point, among the states within 0.1 eV of the edge.", "The moments are held in their order, which a real crystal may have lost at 300 K. Another order, even of nearly the same energy, can halve or double a heavy mass.", "These masses can depend strongly on the U, and with the same U two codes differed by a quarter in one of our tests. Real carriers in such a crystal may hop as small polarons, which are left out.", "The remaining notes are on the crystal's structure and ground state.", "In our tests on oxides, the gap in r²SCAN with a U missed measured ones by 0.5 eV on average, and was about as often too wide as too narrow.", "r²SCAN+U can choose the wrong magnetic order, or give one to a crystal that really has none."], "caution": "Some of these results are doubtful; see the notes after them.", "structure": {"cell": {"a": 6.166, "b": 6.41, "c": 2.89}, "sites": [["Cr", "2a", 0, 0, 0], ["As", "2c", 0.5, 0, 0.5], ["O", "4h", 0.21, 0, 0.5], ["O", "4i", 0, 0.3134, 0]], "relaxed_in": "r²SCAN+U (U = 1 eV on Cr)", "starting_structure": "a calculated one from the Alexandria database"}, "values": {"electron_mass_mₑ": 0.69, "electron_masses_by_direction_mₑ": {"along b": 0.63, "along c": 0.68, "along a": 0.75}, "electron_density_of_states_mass_mₑ": 0.67, "effective_density_of_conduction_states_at_300_K_per_cm3": 1.4e+19, "distance_to_the_next_conduction_band_of_its_spin_eV": 1.45, "hole_mass_mₑ": 2.5, "hole_masses_by_direction_mₑ": {"along b": 2.0, "along a": 2.6, "along c": 3.2}, "hole_density_of_states_mass_mₑ": 2.3, "effective_density_of_valence_states_at_300_K_per_cm3": 8.8e+19, "distance_to_the_next_valence_band_of_its_spin_eV": 0.6}, "ground_state": {"method": "r²SCAN+U", "program": "dft", "energy_above_hull_meV_per_atom": 22, "magnetic_order": "antiferromagnetic"}, "notes_on_the_results": {"notes": ["The gap of these bands, 1.69 eV, is well under HSE06's, 3.08, but HSE06 can overstate the gaps of such compounds, so either may be the nearer.", "The magnetic cell is twice as large as the crystal's primitive cell. That folds the bands, so the next band can be the same one, brought from another wavevector.", "The remaining notes are on the crystal's structure and ground state.", "The crystal lies 22 meV per atom above another structure of this formula, one from our own calculations in space group Pbcn."]}, "run_times": {"this_property": ["r²SCAN+U single point with band energies, 5 runs (12 atoms, 360 k-points, spin-polarised): from 9 s (bands at 93 k-points) to 16 s (bands at 320 k-points) on 16 vCPUs (AMD EPYC), summing to 62 s.", "BoltzTraP2, band interpolation and Boltzmann transport (12 atoms, 6 bands, 449 irreducible k-points): 8 s on 4 vCPUs (AMD EPYC).", "Together these used 17 vCPU-minutes."]}}